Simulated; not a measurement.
{"formula": "TlInTe2", "space_group": "I4/mcm", "property": "the band gap in LAK, TASK, mTASK or HLE17, semilocal stand-ins for a hybrid", "method": {"name": "a meta-GGA made for gaps, starting from the crystal as relaxed in r²SCAN+rVV10", "program": "VASP 6.6.1", "settings": {"functional": "TASK"}, "run_in": "TASK", "in_general": "Each meta-GGA is self-consistent on the ground state's structure and magnetic order, without spin–orbit coupling. In our tests against measured gaps, mean errors for s–p semiconductors and wide-gap insulators were: TASK +0.1 and −0.5 eV, mTASK +0.4 and +0.5, LAK −0.2 and −2.4, HLE17 −0.3 and −1.7, and r²SCAN −0.6 and −2.5. All were low for oxides with empty d shells, and TASK averaged −0.7 in oxides and fluorides. VASP gives the levels, and our own scripts find the band edges. Any check in GPAW calls Libxc through a wrapper of our own for LAK and HLE17, and makes some of its PAW files afresh.", "caveats": ["With Tl, Pb or Bi, TASK's gaps lay 0.9 eV over the measured ones on average in our 15 tests, partly for want of spin–orbit coupling."]}, "notes": ["With Tl, Pb or Bi, TASK's gaps lay 0.9 eV over the measured ones on average in our 15 tests, partly for want of spin–orbit coupling."], "structure": {"cell": {"a": 8.525, "c": 7.22}, "sites": [["Tl", "4a", 0, 0, 0.25], ["In", "4b", 0, 0.5, 0.25], ["Te", "8h", 0.1803, 0.6803, 0]], "relaxed_in": "r²SCAN+rVV10", "starting_structure": "a measured one from the Crystallography Open Database"}, "values": {"band_gap_in_TASK_in_eV": 1.28, "excess_of_the_least_direct_gap_over_the_band_gap_in_TASK_in_eV": 0.36}, "notes_on_the_results": {"notes": ["Band gap in TASK, by VASP, on the structure that r²SCAN+rVV10 gave: 1.28 eV, indirect, from the zone-boundary point k = (1, 0, 0) to a point near k = (0.5, 0.5, 0.26). The least direct gap is 1.64 eV, at a point near k = (1, 0, 0.13). Here k is in the reciprocal axes of the conventional cell.", "Band gap in r²SCAN+rVV10 itself, by our DFT code in the ground state: 0.71 eV, indirect, from the zone-boundary point k = (1, 0, 0) to a point near k = (0.5, 0.5, 0.26)."]}, "run_times": {"this_calculation": ["VASP, TASK ground state and band-edge search (8 atoms, 4×4×4 k-mesh): 5.8 min on 16 vCPUs (AMD EPYC)."]}}